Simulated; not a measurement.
{"formula": "AgZn2GaSe4", "space_group": "Pm", "property": "lattice thermal conductivity", "of": {"temperature_K": 300}, "method": {"name": "the phonons' Boltzmann equation with three-phonon, four-phonon and isotope scattering but none by electrons, and wave-like tunnelling between branches, on forces from r²SCAN", "program": "The DFT code, phono3py 4.13 and FourPhonon 1.3, with our own scripts for the force constants", "known_error": "In our test of r²SCAN near 300 K on 44 crystals that are bonded in three dimensions, it lay typically 13% above single crystals' measured values and 50% above polycrystals', and one in ten was off by a factor of 2. None of those was a metal or a magnet, or held hydrogen."}, "notes": ["The crystal is taken as perfectly ordered, and any mixing of its elements on one kind of site, as in a solid solution, would usually lower the conductivity, and greatly if their masses differ widely.", "The conductivity is a mean over directions, for the perfect lattice as it is at 0 K, whether or not that survives to this temperature.", "The force constants were fitted to the forces in 178 randomly displaced supercells, without the long-range forces of Born charges, which need a gap.", "In r²SCAN the crystal has no gap, or one of under 0.1 eV. Heat that electrons carry, which is most of a good metal's, is left out, and so is their scattering of phonons. In our test, InAs, InSb and black phosphorus, whose calculated gaps are under 0.1 eV, came within 13% of their measured conductivities. Cu, TiC and θ-TaN came within 15% of the lattice's part in published calculations that have that scattering, but W was 4 times as high. Al was about 2 to 3.5 times as high as published even without it. TiN, HfN, TaC and NbC, which were checked for their high values, were 4 to 9 times as high as published lattice parts.", "The strongest bonds set the cubic forces' share, which says little of a loosely held atom.", "The carriers' medians are weighted by the heat that each mode carries, and that of the free path needn't be the product of the other two. These medians follow whichever modes still carry the heat, so more scattering can raise them.", "Branches are counted from the lowest at each wavevector.", "The phonons' mesh has 1,377 wavevectors, and a listed mode's share of the heat is that of all its equivalent wavevectors together. The modes nearest Γ also stand for the longer waves that the mesh misses, so their shares, and those of the lowest frequencies, depend on the mesh. The four-phonon rates are sampled at random, so the lifetime and share of a mode that is scattered mostly that way can be far off.", "Tunnelling between branches is in the conductivity, and is left out of the shares of the heat and of the medians.", "An element's sites are numbered in the order in which the structure lists them.", "The heat capacity and the diffusivity too are the vibrations' alone.", "The supercells' electrons are smeared by 0.2 eV, which weakens any anomaly that comes from the Fermi surface.", "Wavevectors q are in the reciprocal axes of the conventional cell.", "The remaining notes are on the crystal's structure and ground state.", "r²SCAN puts Cu's and Ag's filled d levels too high, so such a compound's gap is typically 0.6 to 1.1 eV too narrow, and can close."], "caution": "The crystal's structure or ground state is in some doubt; see the notes after the results.", "values": {"conductivity_W_per_m_K": 1.5, "conductivity_by_axis_W_per_m_K": {"a": 1.1, "b": 2.0, "c": 1.4}, "isotopically_pure_conductivity_W_per_m_K": 1.6, "conductivity_in_100_nm_grains_W_per_m_K": 1.2, "conductivity_by_axis_within_one_100_nm_grain_W_per_m_K": {"a": 0.87, "b": 1.8, "c": 1.1}, "frequency_below_which_heat_is_carried_in_100_nm_grains_cm-1": {"50%": 54, "90%": 112}, "percent_of_heat_by_the_lowest_three_branches_in_100_nm_grains": 36, "lattice_thermal_diffusivity_mm2_per_s": 0.93, "isochoric_heat_capacity_MJ_per_m3_K": 1.65, "heat_carriers": {"median_free_path_nm": 8.9, "median_speed_km_per_s": 1.7, "median_lifetime_ps": 5.8, "percent_of_heat_capacity_that_carries_half_the_heat": 2.7}, "frequency_below_which_heat_is_carried_cm-1": {"50%": 43, "90%": 106}, "percent_of_heat_by_frequency_cm-1": {"0 to 20": 15, "20 to 40": 32, "40 to 60": 16, "60 to 80": 15, "80 to 100": 10, "100 to 120": 7, "120 to 140": 3, "over 140": 3}, "percent_of_heat_by_branch": {"1": 8, "2": 24, "3": 9, "4": 18, "5": 5, "6": 6, "7 to 24": 31}, "modes_that_carry_the_most_heat": [{"branch": 2, "at": "q = (0, 0, 1/9)", "equivalent_wavevectors": 2, "frequency_cm-1": 9, "speed_km_per_s": 1.9, "lifetime_ps": 180, "percent_of_heat": 2.7}, {"branch": 4, "at": "q = (0, 0, 1/9)", "equivalent_wavevectors": 2, "frequency_cm-1": 20, "speed_km_per_s": 3.8, "lifetime_ps": 44, "percent_of_heat": 2.5}, {"branch": 4, "at": "q = (1/9, 0, 0)", "equivalent_wavevectors": 2, "frequency_cm-1": 23, "speed_km_per_s": 4.2, "lifetime_ps": 32, "percent_of_heat": 2.4}, {"branch": 2, "at": "q = (0, 1/17, 0)", "equivalent_wavevectors": 2, "frequency_cm-1": 9, "speed_km_per_s": 2.0, "lifetime_ps": 120, "percent_of_heat": 1.8}, {"branch": 4, "at": "q = (1/9, 1/17, 0)", "equivalent_wavevectors": 4, "frequency_cm-1": 30, "speed_km_per_s": 3.7, "lifetime_ps": 16, "percent_of_heat": 1.5}, {"branch": 4, "at": "q = (0, 1/17, 1/9)", "equivalent_wavevectors": 4, "frequency_cm-1": 29, "speed_km_per_s": 3.6, "lifetime_ps": 15, "percent_of_heat": 1.4}, {"branch": 2, "at": "q = (1/9, 0, 0)", "equivalent_wavevectors": 2, "frequency_cm-1": 9, "speed_km_per_s": 1.5, "lifetime_ps": 120, "percent_of_heat": 1.2}, {"branch": 4, "at": "q = (1/9, 0, 1/9)", "equivalent_wavevectors": 2, "frequency_cm-1": 29, "speed_km_per_s": 3.8, "lifetime_ps": 22, "percent_of_heat": 1.2}], "heat_capacity_weighted_anharmonic_linewidth_percent_of_frequency": 3.8, "cubic_forces_at_classical_thermal_displacements_percent_of_harmonic": 22, "four_phonon_percent_of_heat_carrying_phonons_scattering": 23, "tunnelling_percent_of_conductivity": 8}, "structure": {"cell": {"a": 6.748, "b": 4, "c": 7.11, "beta": 89.78}, "sites": [["Ag", "1a", 0, 0, 0], ["Zn", "1a", 0.4991, 0, 0.3402], ["Zn", "1b", 0.0354, 0.5, 0.4972], ["Ga", "1b", 0.4967, 0.5, 0.8173], ["Se", "1a", 0.1427, 0, 0.3367], ["Se", "1a", 0.6165, 0, 0.9944], ["Se", "1b", 0.1497, 0.5, 0.8144], ["Se", "1b", 0.6512, 0.5, 0.4992]], "relaxed_in": "r²SCAN", "starting_structure": "a calculated one from the Materials Project"}, "ground_state": {"method": "r²SCAN", "program": "dft", "energy_above_hull_meV_per_atom": 57, "magnetic_order": "none"}, "notes_on_the_results": {"notes": ["The conductivity would be 35% higher without four-phonon scattering, and 2% lower in the relaxation-time approximation.", "Our own correction for the longest sound waves, which phono3py's mesh samples poorly, gives 9% of the conductivity.", "The grains' walls are taken to scatter every phonon. The conductivity in grains includes 0.12 W/(m K) of tunnelling, which was calculated again with the walls' scattering added to the modes' widths. The values by axis within one grain include tunnelling.", "Tunnelling isn't calculated again for the mean values without four-phonon scattering and with one isotope of each element, but is held at 0.12 W/(m K).", "By the fitted force constants, the lowest optical mode at Γ is 18 cm⁻¹, moving the atoms mostly along b, with 49% of its kinetic energy on Ag, 36% on Se (21% on Se3) and 12% on Zn; and the lowest mode of the waves that double the cell, at q = (0, 0, 1/2), is 19 cm⁻¹, moving the atoms mostly along b, with 62% of its kinetic energy on Ag and 35% on Se (31% on Se3). Under 40 cm⁻¹ the fit can be off by tens of cm⁻¹, and can hide a weak instability. A mode can be low because its atoms are heavy, so these shares needn't show which atom is held most loosely.", "A separate calculation of its harmonic spectrum, by frozen waves, found no imaginary mode at its own wavevectors.", "The remaining notes are on the crystal's structure and ground state.", "Another structure of this formula, one from the Materials Project in space group I-42m, lies 48 meV per atom below the crystal."]}, "run_times": {"this_property": ["Drawing of randomly displaced supercells: 2 s on 4 vCPUs (AMD EPYC).", "r²SCAN single point, 182 runs: from 14 s (32 atoms, 24 k-points) to 81 s (40 atoms, 4×4×4 k-mesh) on 16 vCPUs, summing to 81 min.", "phono3py and FourPhonon, phonon Boltzmann transport with three-phonon scattering and randomly sampled four-phonon processes, after a fit of force constants to given forces (8 atoms, 1,377 three-phonon q-points): 6.7 min on 16 vCPUs (AMD EPYC).", "Together these used 23 vCPU-hours."]}}